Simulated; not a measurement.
{"formula": "Ni2Pt3Ag", "space_group": "P-3m1", "property": "optical response and colour of a metal", "method": {"name": "r²SCAN", "program": "dft", "known_error": "In our tests on 21 metals, its reflectance near 633 nm missed the measured one by 4 percentage points in the median, but by 19 to 28 in copper, TiN and AuAl₂, and in an earlier test by 38 in VN."}, "notes": ["The spectrum is that of independent particles, without local fields or spin–orbit coupling. The free electrons' damping isn't calculated, but taken as 0.1 eV. The transitions between bands are smeared by 0.1 eV, and their lifetimes, which would smooth peaks and dips, are left out.", "A reflectance is a flat surface's at normal incidence, and the colour is that of its mirror reflection in daylight. They and ε are means over polarisations. The film is free-standing and has that mean ε, and the sunlight is AM1.5G. The sphere is far smaller than the wavelength, and a value for a range is a mean over photon energy.", "These are the figures of the magnetic order that is given, and can change much with that order. The plasma energy and colour can be far off if the moments are false.", "The lowest plasmon is taken as the first energy at which ε₁ rises through zero with an ε₂ under 2, or under 5 if that zero is sharp. The strongest peak of energy loss can lie far higher. Over 8 eV ε₁ often grazes zero, so the plasmon can be many eV wide, and another zero could have counted. Its energy hasn't been tested against measurement.", "The remaining notes are on the crystal's structure and ground state.", "r²SCAN can give a metal moments that are too large, or that the real one lacks, and can choose the wrong order."], "values": {"unscreened_plasma_energy_of_free_electrons_eV": 6.79, "least_unscreened_plasma_energy_over_polarisations_eV": 4.98, "polarisation_of_plasmon_and_onset": "across c", "lowest_plasmon_eV": 23.51, "interband_onset_eV": null, "reflectance_percent": {"450 nm": 60, "550 nm": 65, "633 nm": 69, "650 nm": 70}, "permittivity_at_633_nm": {"ε1": -13, "ε2": 18}, "interband_ε2": {"0.5 eV": 70, "0.75 eV": 48, "1 eV": 36, "1.25 eV": 32, "1.5 eV": 28, "2 eV": 17, "3 eV": 11, "5 eV": 5.0}, "plasmonic_quality_−ε1/ε2_at_633_nm": 0.71, "colour_CIELAB": {"L*": 85, "a*": 0, "b*": 4, "C*": 4}, "sunlight_absorbed_by_an_opaque_piece_percent": 28, "daylight_through_a_10_nm_film_percent": 23, "width_of_hyperbolic_range_eV": 0.0, "absorption_of_a_small_sphere_in_water_um2_per_um3": {"400 to 700 nm": 17, "700 to 1350 nm": 3.2}, "mean_interband_ε2_from_800_to_2500_nm": 41}, "structure": {"cell": {"a": 2.745, "c": 13.167}, "sites": [["Ni", "2d", "1/3", "2/3", 0.159], ["Pt", "1a", 0, 0, 0], ["Pt", "2d", "1/3", "2/3", 0.6855], ["Ag", "1b", 0, 0, 0.5]], "relaxed_in": "r²SCAN", "starting_structure": "a calculated one from the Open Quantum Materials Database"}, "ground_state": {"method": "r²SCAN", "program": "dft", "energy_above_hull_meV_per_atom": 23, "magnetic_order": "ferromagnetic"}, "notes_on_the_results": {"notes": ["The free electrons' plasma energy is 6.79 eV (7.5 across c and 5.0 along c). The plasmon is given for light polarised across c, where the crystal conducts best. That polarisation's ε₁ first rises through zero at 5.94 eV, but with an ε₂ of 4.4 that is too damped to count as a plasmon. With such a loss a zero counts only if its width is under a fifth of its energy, and this one's width is more than that energy. The lowest zero that is sharp, or has little loss, is the plasmon at 23.51 eV.", "For light polarised across c, the ε₂ of the transitions between bands is already over 1 at 0.3 eV, the lowest energy that is looked at, so no onset is given. A clear window, in which it stays under 1 just above the plasmon, is looked for only where the plasmon lies under 5 eV.", "The absorption of a small sphere of it in water has no strong, clear peak between 0.5 and 5 eV, but rises to 97 μm² per μm³ by 5 eV. The sphere's plasmon needs ε₁ near −3.5 and a small ε₂.", "From 7.58 eV to 7.91 eV, ε₁ is negative for one polarisation and positive for another, and that is the widest of several such stretches. But to count as hyperbolic it has to be larger in size than ε₂ in both, and no such range is 0.05 eV wide. Within that stretch it comes nearest at 7.68 eV, where ε is −0.12 + 4.2i across c and 0.10 + 3.5i along c."]}, "run_times": {"this_property": ["r²SCAN single point with independent-particle optics (6 atoms, 1,296 k-points, 113 bands, k·p interpolation between the k-points, spin-polarised): 3.5 min on 4 vCPUs (Intel Xeon)."]}}